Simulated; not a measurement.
{"formula": "AgCuCo2F8", "space_group": "Cmmm", "property": "magnetocrystalline anisotropy and orbital moments", "method": {"name": "r²SCAN with spin–orbit coupling, by second variation with a local stand-in for r²SCAN's exchange–correlation kernel in the spins' response", "program": "dft", "known_error": "On 20 ferromagnetic metals in our tests, given their measured structures and orders, it had the measured easy direction for 15 and the anisotropy constant within a factor of two for 10, but another order can reverse its sign."}, "notes": ["These values belong to the calculated collinear order, which may well not be the real one, and another order would have others.", "The finest k-mesh has 2,048 points, with 90 empty bands and a smearing of 0.1 eV.", "An element's sites are numbered as they come in the structure.", "The remaining notes are on the crystal's structure and ground state.", "r²SCAN+U can choose the wrong magnetic order, or give one to a crystal that really has none."], "caution": "The crystal's structure or ground state is in some doubt; see the notes after the results.", "structure": {"cell": {"a": 6.662, "b": 6.774, "c": 6.531}, "sites": [["Ag", "2a", 0, 0, 0], ["Cu", "2d", 0, 0, 0.5], ["Co", "4l", 0, 0.5, 0.2595], ["F", "4i", 0, 0.3204, 0], ["F", "4j", 0, 0.3066, 0.5], ["F", "8o", 0.2002, 0, 0.2867]], "relaxed_in": "r²SCAN+U (U = 2.3 eV on Co)", "starting_structure": "a calculated one from the Alexandria database"}, "values": {"anisotropy_constant_MJ_per_m3": null}, "ground_state": {"method": "r²SCAN+U", "program": "dft", "energy_above_hull_meV_per_atom": 33, "magnetic_order": "ferrimagnetic"}, "notes_on_the_results": {"notes": ["None of the figures below is given as a value, since it is an oxide or a halide that comes out as a metal, which is often false and then spoils the anisotropy.", "Spin–orbit coupling is added to the collinear state by second variation. In r²SCAN the spin moments within atomic spheres are Ag 0.28, Cu −0.83, Co 2.71, F1 0.11, F2 0.07 μB. This calculation leaves out the U, so its moments and gap differ from the ground state's. The net spin moment gives μ₀M = 0.45 T. The magnetic atoms are taken to be those of Ag, Cu and Co.", "The easiest direction comes out as a. Spins along b cost 0.188 meV per magnetic atom more, and along c, the hardest, 0.193. The barrier between the first two is K = 0.82 MJ/m³, to within about 0.02 from the k-points and their smearing.", "Orbital moments within atomic spheres, in second variation, with the spins along a and then along b, and positive where parallel to the atom's spin: Ag 0.115 and 0.026; Cu 0.050 and 0.091; Co 0.098 and 0.078; F1 −0.003 and 0.000 μB.", "In the calculated order, spins are parallel out to 3.39 Å, and opposed in all of the Co–Cu pairs at 3.68 Å and in all at 3.73 Å. The real crystal's pattern can be another.", "The remaining notes are on the crystal's structure and ground state.", "The ground state's Fermi level lies about 0.3 eV below a gap of about 0.3 eV, with 1 hole between them for every 12 atoms.", "The crystal comes out as a metal with its U, which suits insulators: a U favours moments, and an order of charges or orbitals that would open a gap can be missed."]}, "run_times": {"this_property": ["r²SCAN single point with force-theorem magnetic anisotropy, 2 runs (12 atoms, 256 k-points, spin-polarised): 38 s and 1.9 min (2,048-point k-mesh for the non-self-consistent bands) on 16 vCPUs (AMD EPYC).", "pymatgen, Ewald sums of magnetic dipoles: 1 s on 4 vCPUs (AMD EPYC).", "Together these used 40 vCPU-minutes."]}}